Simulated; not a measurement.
{"formula": "Sr2Pt3AuBi4", "space_group": "P-4m2", "property": "plasma frequency and Fermi velocity", "method": {"name": "r²SCAN+rVV10", "program": "The DFT code and BoltzTraP2 26.3.1", "known_error": "In our tests on 28 metals, its plasma frequencies missed the measured ones by 13% in the median and were mostly too high, most of all in the magnets Fe and FeSn, at 1.7 and 2.6 times the measured."}, "notes": ["BoltzTraP2 interpolated the bands from 216 irreducible k-points. The sums over the Fermi surface are at 300 K, without spin–orbit coupling. The plasma frequency is Drude's, unscreened. All electrons are taken to have one mean free path λ, which isn't calculated. Correlations that make electrons heavier are left out."], "values": {"plasma_frequency_eV": 3.79, "rms_fermi_velocity_1e5_m_per_s": 6.11, "resistivity_times_mean_free_path_1e-16_ohm_m2": 22.1, "lowest_plasma_frequency_eV": 2.57, "highest_plasma_frequency_eV": 4.26, "resistivity_times_mean_free_path_along_best_axis_1e-16_ohm_m2": 18.1, "resistivity_times_mean_free_path_along_worst_axis_1e-16_ohm_m2": 39.4}, "structure": {"cell": {"a": 4.859, "c": 10.925}, "sites": [["Sr", "2g", 0, 0.5, 0.2351], ["Pt", "1a", 0, 0, 0], ["Pt", "2g", 0, 0.5, 0.6236], ["Au", "1b", 0.5, 0.5, 0], ["Bi", "1c", 0.5, 0.5, 0.5], ["Bi", "1d", 0, 0, 0.5], ["Bi", "2g", 0, 0.5, 0.8687]], "relaxed_in": "r²SCAN+rVV10", "starting_structure": "a calculated one from the Alexandria database"}, "ground_state": {"method": "r²SCAN+rVV10", "program": "dft", "energy_above_hull_meV_per_atom": 64, "magnetic_order": "none"}, "notes_on_the_results": {"notes": ["The plasma frequency is 4.26 eV in the ab plane and 2.57 along c, with a root mean square of 3.79. On their own k-mesh, these sums have 0.38 states per eV and atom at the Fermi level.", "The resistivity times λ is 18.1 × 10⁻¹⁶ Ω m² in the ab plane and 39.4 along c, with a harmonic mean of 22.1."]}, "run_times": {"this_property": ["r²SCAN+rVV10 single point with band energies, 5 runs (10 atoms, 192 k-points): from 11 s (bands at 40 k-points) to 46 s (bands at 320 k-points) on 16 vCPUs (AMD EPYC), summing to 2.4 min.", "BoltzTraP2, band interpolation and Boltzmann transport, 3 runs (10 atoms): from 3 s (4 bands, 40 irreducible k-points) to 4 s (5 bands, 216 irreducible k-points) on 4 vCPUs (Intel Xeon), summing to 11 s.", "Together these used 39 vCPU-minutes."]}}